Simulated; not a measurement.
{"formula": "Ni3Ge", "space_group": "Pm-3m", "property": "dilute substitutional solute", "of": {"solute": "Pd"}, "method": {"name": "r²SCAN supercell, relaxed in a fixed cell and corrected for its strain", "program": "dft", "known_error": "In pure non-magnetic metals, plain r²SCAN missed 22 measured heats of solution by 0.13 eV on average and up to 0.5, 32 changes of volume by 0.6 Å³ and up to 3.8, with transition metals' the worst, and 18 bindings with a vacancy by 0.07 eV and up to 0.2, and all three heats at saturation were 0.3 to 0.7 eV too high; no compound was checked."}, "notes": ["One atom of Pd took the place of one of Ni or Ge in a supercell of 64 atoms that repeats every 10.0 Å, and the atoms were relaxed in the fixed cell. Each of two unlike sites was calculated.", "No site between the atoms was calculated. Each relaxation kept its starting symmetry, so a lower form with less would have been missed. Zero-point motion and the entropy of vibrations are left out."], "caution": "The crystal's structure or ground state is in some doubt; see the notes after the results.", "structure": {"cell": {"a": 3.533}, "sites": [["Ni", "3c", 0, 0.5, 0.5], ["Ge", "1a", 0, 0, 0]], "relaxed_in": "r²SCAN", "starting_structure": "a calculated one from the Materials Project"}, "values": {"replaces": "Ni", "heat_of_solution_from_its_element_eV": 0.07, "chemical_potential_of_the_replaced_atom_for_that_heat_from_its_element_eV": -0.19, "heat_of_solution_at_saturation_eV": 0.6, "change_of_volume_Å3_per_solute_atom": 5.6}, "ground_state": {"method": "r²SCAN", "program": "dft", "energy_above_hull_meV_per_atom": 0, "magnetic_order": "none"}, "notes_on_the_results": {"notes": ["Its heat of solution on Ni is 0.07 eV, counted from fcc Pd (space group Fm-3m, ferromagnetic in r²SCAN, unlike the real metal; the moments lower it by about 10 meV per atom). That is for the growth of the host that favours the solute most, with a chemical potential, counted from the element at 0 K, of −0.19 eV for Ni, in equilibrium with solid Ni₅Ge₃ from the Materials Project. It would be 0.99 eV on Ge, in the growth that favours each. So those differences aren't site preferences. In a growth in which the host is poorest in Ni, the Pd prefers the site of Ni to that of Ge by 1.50 eV. In a growth in which the host is poorest in Ge, the Pd prefers the site of Ni to that of Ge by 0.72 eV. At saturation the heat on Ni is 0.60 eV, with chemical potentials, counted from the elements at 0 K, of −0.33 eV for Pd and 0.00 eV for Ni, in equilibrium with elemental Ni and solid NiPdGe from the Materials Project. The higher that is, the less dissolves.", "Relaxing moves the nearest atoms: 8 Ni by 0.05 Å outwards on average; 4 Ge by 0.06 Å outwards on average. By the cell's stress and the host's bulk modulus, each atom of Pd would swell the crystal by 5.6 Å³, or 51% of a mean atom's volume. For the fixed cell's strain, 0.02 eV has been taken off its energy there. The Pd has next to no moment.", "The remaining notes are on the crystal's structure and ground state.", "Learned potentials relaxed some other structures of this formula and put them higher, and DFT didn't calculate them, so one may still be lower."]}, "run_times": {"this_property": ["Choice of a supercell: 2 s on 16 vCPUs (AMD EPYC).", "r²SCAN single point, 3 runs (4 atoms, 3,456 k-points): 6 to 10 s each on 4 vCPUs (AMD EPYC), summing to 23 s.", "r²SCAN single point, 4 runs (64 atoms): from 46 s (3×3×3 k-mesh, spin-polarised) to 2.1 min (6×6×6 k-mesh) on 16 vCPUs, summing to 6.2 min.", "r²SCAN relaxation in a fixed cell, 5 runs (64 atoms, 3×3×3 k-mesh): from 22 s (4 steps) to 51 s (spin-polarised, 3 steps) on 16 vCPUs (AMD EPYC), summing to 2.9 min.", "Together these used 2.4 vCPU-hours.", "Its runs, timed or not, include those on the perfect crystal, but not any shared ones behind its elements' energies and its competing phases."]}}